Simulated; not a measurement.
{"formula": "TiTa2V2B6", "space_group": "Cmmm", "property": "orbital make-up of the electronic states", "method": {"name": "r²SCAN, with Löwdin's projections of the states", "program": "our DFT code", "known_error": "In our tests on 61 crystals, our DFT code and VASP agreed within 0.05 eV on a centre and 1 point on a share nine times in ten, but another choice of orbitals often changes a share by 10 to 60% of itself, and typically moves a centre by 0.1 eV, or by 0.3 for an early metal's d and 0.7 for a metal's p."}, "notes": ["Our DFT code projects the states on free atoms' orbitals, made orthogonal by Löwdin's method, and our own script averages over energy, so counts and shares are approximate.", "A shell's centre is the mean energy of the middle 80% of its filled states, over all its element's atoms, and its marks are the means around their 10% and 90% points. Its count includes its share of the bonds, so a formally empty shell has one too.", "Energies are from the Fermi level, and states are counted down to −17 eV. A shell may have gaps between its marks, so its centre is a mean and needn't be a level. Weight in a distant band can pull a mark far out, and the centre too.", "Densities of states are of both spins, and are converged to about 5%, except beside narrow peaks and in dips. Those at the Fermi level are averaged over about 0.1 eV, so beside a steep edge they take in its tail.", "The rest of the states lies in shells that aren't named, such as most elements' outer s, or in no orbital, as between the atoms. Most metals' empty p shells aren't projected on, so their neighbours' counts and shares take in part of that weight.", "These states are calculated without spin–orbit coupling, which would split Ta 5d."], "values": {"filled_shells": {"Ti 3d": {"electrons_per_atom": 2.9, "centre_eV": -3.33, "lower_mark_eV": -8.4, "upper_mark_eV": -0.9}, "Ta 5d": {"electrons_per_atom": 4.0, "centre_eV": -3.54, "lower_mark_eV": -7.9, "upper_mark_eV": -1.2}, "V 3d": {"electrons_per_atom": 3.9, "centre_eV": -2.42, "lower_mark_eV": -5.7, "upper_mark_eV": -0.7}, "B 2p": {"electrons_per_atom": 2.6, "centre_eV": -4.96, "lower_mark_eV": -9.5, "upper_mark_eV": -2.4}}, "states_at_the_fermi_level_per_eV_per_atom": 0.24, "mean_states_per_eV_per_atom_in_ranges_from_the_fermi_level": {"−1.5 to 0 eV": 0.26, "−0.3 to 0 eV": 0.16, "0 to 0.3 eV": 0.3, "0 to 1.5 eV": 0.41}, "shares_at_the_fermi_level_percent": {"V 3d": 49, "Ta 5d": 23, "Ti 3d": 15, "B 2p": 10, "the rest": 3}, "states_at_the_fermi_level_per_eV_per_atom_of_its_element": {"Ti 3d": 0.38, "Ta 5d": 0.3, "V 3d": 0.64, "B 2p": 0.044}}, "structure": {"cell": {"a": 3.048, "b": 22, "c": 3.187}, "sites": [["Ti", "2a", 0, 0, 0], ["Ta", "4i", 0, 0.3816, 0], ["V", "4j", 0, 0.1973, 0.5], ["B", "4i", 0, 0.2724, 0], ["B", "4j", 0, 0.0828, 0.5], ["B", "4j", 0, 0.4603, 0.5]], "relaxed_in": "r²SCAN", "starting_structure": "a calculated one from the Open Quantum Materials Database"}, "ground_state": {"method": "r²SCAN", "program": "our DFT code", "energy_above_hull_meV_per_atom": 32, "magnetic_order": "none"}, "notes_on_the_results": {"notes": ["Within 1.5 eV of the Fermi level the density of states, per eV and atom and averaged over about 0.1 eV, is highest (0.58) at +1.40 eV. Within 1.5 eV of the Fermi level it is lowest (0.14) at −0.20 eV."]}, "run_times": {"this_property": ["Our DFT code, r²SCAN single point with density of states (11 atoms, 1,584 k-points, 10,164-point k-mesh for the density of states): 47 s on 16 vCPUs (AMD EPYC)."]}}